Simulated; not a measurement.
{"material": "amorphous Si₇₁Al₂₉ oxynitride with 71% N", "nominal_atomic_percent": {"Al": 12.24, "N": 41.03, "O": 16.76, "Si": 29.97}, "how_its_cells_were_made": "The learned potential PET-MAD-S 1.6 cooled 6 melts of about 100 atoms (starting temperature 3700 to 4300 K) at 81 to 94 K/ps, with its pressure corrected to DFT's, to 45% of their starting temperature, and then to 300 K in a few ps. VASP, in r²SCAN+rVV10 without spin, then relaxed each glass's atoms and volume at 0 K. Springs kept the hot anions from pairing. So fast a quench leaves more disorder than a real glass has, and the composition may really crystallise or unmix.", "cell": "Number 5 of 6. One cell's values scatter about the glass's.", "atoms_in_the_cell": {"Al": 12, "N": 42, "O": 17, "Si": 31}, "structure": {"method": "A learned potential's quench, last relaxed in r²SCAN+rVV10 by our DFT code.", "cubic_cell_side_angstrom": 10.399, "positions_angstrom": {"Al": [[0.68, 3.18, 6.01], [2.2, 3.81, 8.74], [8.95, 7.71, 4.37], [9.3, 9.87, 9.81], [6.58, 8.6, 9.25], [3.6, 4.58, 5.87], [9.45, 9.99, 2.64], [4.3, 1.88, 7.39], [1.26, 7.48, 2.67], [0.5, 4.69, 0.85], [0.65, 5.75, 5.31], [6.1, 5.41, 0.12]], "N": [[7.58, 10.17, 9.35], [5.86, 3.47, 3.54], [3.78, 5.47, 2.37], [8.42, 1.2, 7.06], [0.75, 9.27, 2.46], [3.08, 2.95, 2.77], [2.11, 7.58, 9.11], [9.84, 8.16, 10.28], [7.81, 6.63, 5.43], [4.39, 6.09, 10.12], [3.39, 0.02, 2.8], [2.77, 2.17, 8.35], [0.61, 1.37, 6.68], [4.44, 6.0, 4.96], [0.63, 6.26, 7.05], [7.0, 7.4, 0.45], [8.07, 2.73, 8.89], [1.99, 9.98, 5.15], [6.02, 4.71, 8.74], [9.39, 0.3, 4.43], [6.47, 1.17, 5.08], [9.44, 5.95, 1.4], [9.93, 3.16, 0.36], [4.63, 8.87, 4.98], [1.65, 6.49, 1.09], [7.08, 9.39, 6.02], [1.58, 1.36, 1.16], [7.53, 2.02, 1.41], [4.5, 3.02, 5.99], [0.08, 0.98, 9.15], [7.16, 3.83, 6.12], [10.39, 6.66, 3.86], [2.42, 3.99, 0.24], [1.91, 4.33, 5.12], [2.33, 9.92, 8.11], [2.86, 7.73, 3.45], [2.95, 7.82, 6.58], [0.34, 3.57, 7.88], [8.26, 8.43, 2.52], [3.06, 9.5, 0.53], [3.14, 5.23, 7.72], [0.54, 4.23, 2.68]], "O": [[5.24, 3.83, 1.23], [9.53, 0.39, 1.0], [0.35, 5.62, 9.52], [4.24, 1.51, 0.78], [4.29, 0.2, 6.6], [8.55, 5.17, 7.99], [5.79, 1.58, 8.19], [5.78, 9.66, 1.53], [5.62, 7.35, 2.86], [9.39, 8.45, 5.96], [9.74, 4.45, 5.56], [8.27, 4.78, 3.61], [7.6, 7.73, 8.1], [5.22, 6.86, 7.34], [0.95, 2.11, 4.35], [7.45, 4.44, 0.81], [4.8, 8.88, 9.06]], "Si": [[7.94, 7.95, 6.57], [7.28, 1.14, 8.43], [1.97, 10.15, 1.74], [9.66, 2.03, 7.92], [6.55, 8.26, 1.93], [1.58, 1.0, 8.14], [0.83, 7.16, 10.13], [10.15, 5.18, 8.02], [8.04, 0.41, 5.58], [6.65, 3.25, 2.0], [1.67, 3.44, 3.6], [5.61, 10.14, 5.6], [3.14, 5.62, 0.78], [8.12, 4.98, 5.25], [5.98, 2.85, 5.19], [2.87, 9.54, 6.56], [2.9, 2.47, 1.1], [2.14, 6.77, 7.62], [3.16, 9.27, 4.02], [4.44, 3.96, 2.71], [9.68, 5.32, 2.93], [0.11, 1.61, 0.42], [7.31, 4.08, 7.87], [8.26, 3.04, 0.27], [4.19, 6.7, 3.42], [3.19, 8.95, 9.33], [4.47, 7.35, 5.96], [0.6, 0.61, 5.1], [4.33, 10.37, 1.37], [4.69, 5.73, 8.45], [8.72, 7.37, 0.97]]}}, "density": {"method": "The volume that VASP's r²SCAN+rVV10 gave after the learned potential's quench.", "known_error": "It was 4% from the measured density (root mean square) in 45 oxide glasses and dense films.", "g_per_cm3": 3.03}, "thermal_conductivity": {"method": "Calculated by the harmonic theory of Allen and Feldman, in r²SCAN+rVV10 without spin, by our plane-wave PAW DFT code. That relaxed the cell's atoms again at its volume, to 0.003 eV/Å, and found its force constants by perturbation theory, at 500 eV and Γ. They were interpolated to 4×4×4 wavevectors, with the long-ranged forces of the Born charges. A mode's diffusivity sums its couplings to the others by the heat flux, and we gave that sum's delta function a Gaussian's standard deviation of 1.7 meV, which is four spacings of the lower half of the modes. The modes have Bose–Einstein statistics, and the structure is frozen at every temperature. Anharmonicity, the long free paths of sound waves, any electrons' heat and a film's interfaces are left out.", "known_error": "It usually reads low, and it failed its check on films. For about 55 bulk oxide glasses at room temperature, it gave a median 0.8 of the measured value, and 0.65 to 1.1 for eight in ten. About a quarter of those were measured as diffusivities, which we multiplied by our own heat capacities. For 19 oxide and nitride films the median was 0.8 too, but that range was 0.5 to 1.6, and it predicted the changes between one laboratory's films no better than assuming none. In–Zn and In–Ga–Zn oxides read 0.45 to 0.75, and no oxide of Hf or Zr could be checked. Other temperatures are nearly unchecked, and the cold values can be much lower still, as Si₃N₄'s was at 100 K.", "cautions": ["Some of these results are doubtful; see the notes after them."], "at_300_k_w_per_m_k": 1.38, "along_x_y_and_z_at_300_k_w_per_m_k": [1.47, 1.31, 1.37], "by_temperature_w_per_m_k": {"100 K": 0.505, "150 K": 0.818, "200 K": 1.06, "250 K": 1.25, "300 K": 1.38, "400 K": 1.57, "500 K": 1.68, "600 K": 1.75}, "notes_on_the_results": {"cautions": ["In this cell, halving or doubling the Gaussian changes the value at 100 K by 18%."]}}, "dielectric_response": {"method": "Perturbation theory in r²SCAN+rVV10 by our DFT code, on a shifted 2×2×2 mesh, with the ions' part from the harmonic modes at Γ. One soft mode can dominate that part in a cell.", "known_error": "These weren't themselves checked against measurements. In 356 oxide cells both constants were a median 2% above those of a method in VASP, whose static constant erred by about 25% against measured oxides. That one was 1.6 to 1.8 times too high for five of nine films with much La or Zr, and only 0.4 to 0.6 of the four highest measured constants, those of Nb₂O₅, SrTa₂O₆, LaLuO₃ and a bismuth borate.", "electronic_dielectric_constant": 3.7, "static_dielectric_constant": 8.39, "mean_born_charges_e": {"Al": 2.79, "N": -2.35, "O": -2.02, "Si": 3.22}}, "run_times": ["r²SCAN+rVV10 relaxation, perturbation theory with a field and Allen–Feldman sums in our DFT code (102 atoms): 383 s on 16 vCPUs (AMD EPYC)."]}